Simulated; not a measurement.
{"formula": "Sr4PdIr2O9", "space_group": "P1", "property": "Mössbauer parameters", "of": {"nucleus": "193Ir"}, "method": {"name": "r²SCAN", "program": "dft", "known_error": "These runs use's own PAW data, which differ from the ground state's."}, "notes": ["Spin–orbit coupling is left out, which can move the gradients at and beside Ir. In our tests it moved some heavy elements' by next to nothing, and Bi's in Bi₂Se₃ by over half."], "caution": "The crystal's structure or ground state is in some doubt; see the notes after the results.", "structure": {"cell": {"a": 8.038, "b": 9.713, "c": 9.787, "alpha": 60.62, "beta": 89.8, "gamma": 89.93}, "sites": [["Sr", "1a", 0, 0, 0], ["Sr", "1a", 0.0011, 0.7054, 0.6606], ["Sr", "1a", 0.0048, 0.3684, 0.3577], ["Sr", "1a", 0.2517, 0.0255, 0.3385], ["Sr", "1a", 0.254, 0.6938, 0.01], ["Sr", "1a", 0.255, 0.3758, 0.6565], ["Sr", "1a", 0.4979, 0.6691, 0.6742], ["Sr", "1a", 0.5085, 0.382, 0.3221], ["Sr", "1a", 0.5082, 0.0256, 0.0294], ["Sr", "1a", 0.7487, 0.0579, 0.3437], ["Sr", "1a", 0.7527, 0.339, 0.6929], ["Sr", "1a", 0.7559, 0.6895, 0.9882], ["Pd", "1a", 0.5178, 0.9609, 0.7348], ["Pd", "1a", 0.7523, 0.6973, 0.4078], ["Pd", "1a", 0.9884, 0.2929, 0.0753], ["Ir", "1a", 0.0999, 0.7009, 0.3276], ["Ir", "1a", 0.1688, 0.0405, 0.6618], ["Ir", "1a", 0.3381, 0.3642, 0.9958], ["Ir", "1a", 0.4058, 0.7027, 0.3266], ["Ir", "1a", 0.6436, 0.3625, 0.998], ["Ir", "1a", 0.8633, 0.0373, 0.6649], ["O", "1a", 0.0152, 0.8527, 0.8239], ["O", "1a", 0.0137, 0.0534, 0.4879], ["O", "1a", 0.0145, 0.1953, 0.6903], ["O", "1a", 0.182, 0.1956, 0.0184], ["O", "1a", 0.1811, 0.3816, 0.1427], ["O", "1a", 0.216, 0.523, 0.818], ["O", "1a", 0.2505, 0.7094, 0.4938], ["O", "1a", 0.2521, 0.8679, 0.1633], ["O", "1a", 0.2559, 0.5387, 0.3221], ["O", "1a", 0.2928, 0.2187, 0.5046], ["O", "1a", 0.3222, 0.0197, 0.83], ["O", "1a", 0.3273, 0.8945, 0.6429], ["O", "1a", 0.4902, 0.2008, 0.1833], ["O", "1a", 0.4929, 0.5398, 0.9806], ["O", "1a", 0.4932, 0.338, 0.8402], ["O", "1a", 0.5368, 0.7035, 0.1569], ["O", "1a", 0.5549, 0.538, 0.4922], ["O", "1a", 0.5602, 0.858, 0.3396], ["O", "1a", 0.7107, 0.8822, 0.6508], ["O", "1a", 0.713, 0.0129, 0.8412], ["O", "1a", 0.7337, 0.2195, 0.5043], ["O", "1a", 0.7738, 0.5233, 0.8198], ["O", "1a", 0.7931, 0.3779, 0.1537], ["O", "1a", 0.7947, 0.1857, 0.0225], ["O", "1a", 0.9434, 0.858, 0.3348], ["O", "1a", 0.95, 0.5412, 0.4973], ["O", "1a", 0.9724, 0.6909, 0.1613]], "relaxed_in": "r²SCAN", "starting_structure": "a guess, made by putting other elements into another crystal's structure, and relaxing or resizing it with learned potentials"}, "values": {"sites": {"Ir1": {"isomer_shift_mm_per_s": -0.69, "quadrupole_splitting_mm_per_s": 6.51, "Vzz_1e21_V_per_m2": 42.2, "asymmetry": 0.06, "Vzz_axis": "along a"}, "Ir2": {"isomer_shift_mm_per_s": -0.63, "quadrupole_splitting_mm_per_s": 6.38, "Vzz_1e21_V_per_m2": 41.3, "asymmetry": 0.1, "Vzz_axis": "along a"}, "Ir3": {"isomer_shift_mm_per_s": -0.62, "quadrupole_splitting_mm_per_s": 6.34, "Vzz_1e21_V_per_m2": 40.9, "asymmetry": 0.16, "Vzz_axis": "at 55° to its shortest bond (to O)"}, "Ir4": {"isomer_shift_mm_per_s": -0.67, "quadrupole_splitting_mm_per_s": 6.53, "Vzz_1e21_V_per_m2": 42.3, "asymmetry": 0.1, "Vzz_axis": "along a"}, "Ir5": {"isomer_shift_mm_per_s": -0.76, "quadrupole_splitting_mm_per_s": 5.94, "Vzz_1e21_V_per_m2": 38.4, "asymmetry": 0.11, "Vzz_axis": "along a"}, "Ir6": {"isomer_shift_mm_per_s": -0.78, "quadrupole_splitting_mm_per_s": 5.89, "Vzz_1e21_V_per_m2": 38.1, "asymmetry": 0.13, "Vzz_axis": "along a"}}, "mean_isomer_shift_mm_per_s": -0.69}, "ground_state": {"method": "r²SCAN", "program": "dft", "energy_above_hull_meV_per_atom": 9, "magnetic_order": "none"}, "notes_on_the_results": {"notes": ["The parameters are for atoms at rest. Velocities are for the γ ray of 73 keV. The splitting has the sign of eQVzz, for the ground level's tabulated quadrupole moment Q of +751 mb (Stone, IAEA, INDC(NDS)-0833, 2021). A site's number counts its element's sites in the structure's order.", "By Löwdin's projections in the DFT code, Ir1's d orbitals hold 7.06 electrons, and dxy + dx²−y² − (dxz + dyz)/2 − dz² is +0.54, with z along the axis of Vzz; Ir2's d orbitals hold 7.05 electrons, and dxy + dx²−y² − (dxz + dyz)/2 − dz² is +0.57, with z along the axis of Vzz; Ir4's d orbitals hold 7.06 electrons, and dxy + dx²−y² − (dxz + dyz)/2 − dz² is +0.54, with z along the axis of Vzz. These counts move charge from anions to cations, so they compare only between sites with like neighbours, and to about 0.03 electron. A positive imbalance makes Vzz more positive, but uneven p orbitals, which aren't counted, often outweigh it.", "The isomer shift is against Ir metal, from the density at the nucleus by a straight line that is fitted to the measured shifts of 7 sites. So few sites make the known error itself unsure, and five of them are complex ions, which we calculated in salts of our own choice.", "The remaining notes are on the crystal's structure and ground state.", "In our tests on compounds of Rh, Ir, Pd, Pt or Au with oxygen or a halogen, so narrow a gap in r²SCAN was typically 45 to 65% narrower than HSE06's, which may itself be too wide."]}, "run_times": {"this_property": ["r²SCAN single point with electric field gradients (48 atoms, 64 k-points): 2.8 min on 16 vCPUs (Intel Xeon).", "r²SCAN single point (48 atoms, 64 k-points): 1.9 min on 16 vCPUs (Intel Xeon).", "Together these used 76 vCPU-minutes."]}}